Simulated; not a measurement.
{"material": "amorphous SiO₂/largely crystalline HfO₂ with an oxide layer of 75% Tc and 25% Be", "family": "dipole layers between amorphous silica and largely crystalline hafnia", "design": {"dopant": "Be", "codopant": "Tc", "share": 75}, "added_cations_1e14_per_cm2": {"Be": 1.81, "Tc": 5.44}, "method": "Learned potentials made this structure. NEP89 quenched the two films, and PET-MAD relaxed them, and then, with every mass set to 25 u, melted the middle of the stack at 5000 K, held it at 3200 K for 4.5 ps, cooled it to 1400 K in 9 ps and then to 100 K, and relaxed it. r²SCAN at 500 eV (PAW, Γ point, dipole correction) then relaxed it for up to 12 steps, towards 0.12 eV/Å. Atoms tagged 0 stayed where the potentials put them, and those tagged 2 moved as one body. The undoped stacks' and crystalline oxides' values were calculated beforehand in the DFT code, with the same PAW files. A threshold shift is the vacuum step of a blank, which is the same stack with a layer of HfO₂, less this stack's. In trials with Tc alone, no chain of bonds joined the silica to the hafnia in 8 of 11 cells. The shift of such a cell is that of two separate faces with the oxide between them, and not of a bonded gate stack.", "check_against_measurements": "This method missed its check: for six elements, differences between mean shifts were 0.32 V off, where 0.25 was allowed and predicting no change gives 0.44. That supports a large change's direction, and not its size. The other quantities are unchecked. No measured shift was compared for Be. No measured shift was compared for Tc.", "limits": "There is no silicon channel, gate metal or fixed charge, and the layer was put at the interface by hand. The potentials have no explicit long-range electrostatics. PET-MAD's energies favour large dipoles more than r²SCAN's do, so it probably exaggerates differences between layers. The slab's free faces can set its gap. The melt's height is fixed by an assumed volume for each oxide, which the added thickness mostly repeats.", "note": "This is one small glass. Its step scatters from glass to glass by 0.6 to 1.2 V, depending on the layer, so only the mean of many is a prediction. A state's shares are as the DFT code divides it among the atoms, and another division would give other shares.", "zero_of_the_shifts": "The blank only adds HfO₂ to HfO₂, which should shift nothing, yet its vacuum step lies 0.26 ± 0.05 V from that of the stack with no layer, for an unknown cause. So the zero of these shifts is unsure by about that much, and those from the blank were mostly more negative than the measured ones.", "r2SCAN": {"vacuum_step_hafnia_less_silica_eV": -1.798, "slab_gap_eV": 1.899, "highest_filled_state_shares": {"O": 0.95, "Si": 0.0, "Hf": 0.03, "Tc": 0.01, "Be": 0.01}, "lowest_empty_state_shares": {"O": 0.48, "Si": 0.0, "Hf": 0.04, "Tc": 0.48, "Be": 0.0}, "threshold_shift_V": 0.744, "largest_force_left_eV_per_angstrom": 0.568, "dopants": {"Be": {"effective_coordination_number": 3.42, "oxygen_bond_angstrom": 1.582, "share_of_its_oxygens_on_Si": 0.0, "share_of_its_oxygens_on_Hf": 0.57}, "Tc": {"effective_coordination_number": 4.0, "oxygen_bond_angstrom": 1.728, "share_of_its_oxygens_on_Si": 0.0, "share_of_its_oxygens_on_Hf": 0.48}}, "Si_O_Si_bridges": 48, "oxygens_on_one_Si": 0, "O_O_bonds": 0}, "structure_from_the_learned_potentials": {"cell_angstrom": [10.5, 10.5, 31.0], "elements": "O Si O O O Si Si Si Si O O Si O O Si O O Si O O O Si O O O O O Si Si Si O O O O O Si O Si O Si O O O Si Si O O O Si Si O O Si O Si O O O O O O Si O O Si O O O O O O Si Hf O O Hf O Hf O Hf O O Hf O Hf O O O O O Hf Hf Hf O O Hf O O O Hf O Hf O Hf O O O O Hf Hf Hf Hf O Hf O O O Hf O O O O O Hf O Hf O O O O Hf O O O O Hf O O O O O Hf O O O O O Tc O O Tc O O O O O Tc O Be O O O O O Be O O O O O O Tc O Tc Tc", "tags": "0001011010000111101011011110001101000101110000011001111010000110010101112222112111222211111122212211222211112211122221122121221111122111212222111111111111111111111111111111111", "positions_angstrom": [[9.705, 2.914, 5.149], [5.353, 4.503, 6.56], [2.316, 9.972, 5.674], [6.122, 3.723, 10.467], [0.91, 6.389, 7.49], [9.211, 6.258, 11.684], [5.257, 10.446, 11.566], [0.956, 6.766, 5.89], [1.62, 7.037, 11.517], [6.154, 0.969, 7.755], [7.594, 1.298, 5.587], [10.492, 2.656, 8.299], [0.578, 3.699, 7.204], [7.651, 8.638, 10.147], [4.931, 2.66, 10.741], [1.536, 7.245, 9.901], [2.201, 10.089, 10.062], [9.18, 1.547, 5.926], [5.281, 10.087, 9.968], [6.654, 5.392, 6.18], [1.064, 3.662, 11.533], [2.282, 9.911, 11.686], [1.204, 1.643, 8.677], [0.996, 0.217, 12.289], [8.118, 7.306, 12.351], [5.602, 1.537, 11.704], [9.104, 4.631, 11.888], [7.882, 5.614, 7.186], [3.874, 9.891, 6.21], [2.011, 6.292, 8.675], [0.169, 6.74, 12.154], [6.408, 6.29, 9.817], [5.508, 2.968, 6.043], [2.596, 5.78, 11.807], [10.183, 0.298, 5.576], [0.75, 9.684, 6.139], [4.953, 0.424, 5.508], [7.743, 7.186, 9.453], [9.308, 1.839, 7.524], [2.396, 4.393, 10.983], [10.151, 0.062, 10.033], [3.64, 3.432, 11.319], [0.666, 5.363, 5.067], [6.073, 1.426, 6.19], [3.725, 6.947, 6.373], [9.153, 5.271, 6.341], [5.13, 4.514, 8.181], [2.242, 4.825, 9.398], [9.99, 3.414, 11.232], [10.303, 4.247, 5.883], [4.221, 5.457, 5.915], [9.875, 3.356, 9.613], [0.99, 0.085, 9.101], [8.918, 9.874, 12.195], [6.314, 4.758, 9.268], [3.804, 10.355, 7.774], [9.547, 1.965, 11.824], [2.442, 7.147, 5.437], [4.506, 8.368, 6.136], [0.769, 9.697, 7.772], [0.193, 8.203, 5.673], [7.754, 8.818, 11.78], [6.332, 9.452, 12.272], [7.91, 7.113, 7.836], [4.909, 0.551, 8.724], [2.186, 8.376, 12.165], [7.689, 4.542, 8.407], [4.392, 1.936, 9.391], [3.37, 6.848, 7.969], [3.755, 10.348, 12.168], [9.061, 6.473, 10.08], [10.013, 0.419, 11.619], [0.913, 6.471, 25.494], [0.905, 2.468, 23.926], [0.913, 4.994, 24.11], [4.411, 1.217, 25.507], [7.571, 0.754, 14.547], [5.076, 1.354, 22.057], [2.662, 5.32, 25.926], [0.814, 7.319, 21.832], [2.386, 3.608, 22.272], [5.134, 1.053, 20.102], [6.16, 3.88, 24.4], [6.163, 0.068, 25.933], [0.909, 1.214, 25.506], [7.909, 10.247, 24.112], [7.988, 4.894, 20.836], [2.58, 6.352, 22.057], [7.926, 1.296, 20.99], [4.241, 5.892, 20.275], [5.085, 9.917, 18.805], [5.868, 4.562, 20.512], [7.911, 6.47, 25.497], [4.408, 7.717, 23.919], [0.911, 10.249, 24.105], [0.916, 1.961, 18.384], [2.66, 2.51, 25.881], [7.906, 2.47, 23.921], [5.85, 3.271, 22.069], [7.942, 6.389, 22.185], [6.163, 7.76, 25.874], [7.91, 1.218, 25.505], [4.412, 10.245, 24.118], [2.661, 3.878, 24.405], [10.057, 7.031, 16.335], [6.256, 8.493, 17.714], [2.61, 8.884, 22.228], [6.56, 3.261, 19.051], [6.161, 9.132, 24.402], [9.66, 9.134, 24.391], [4.642, 2.5, 18.287], [7.639, 1.553, 19.025], [0.705, 2.997, 16.842], [4.412, 6.464, 25.502], [2.655, 7.763, 25.872], [9.653, 2.514, 25.883], [7.907, 7.72, 23.912], [2.546, 4.747, 20.643], [4.558, 1.81, 14.489], [9.662, 5.325, 25.924], [4.41, 4.994, 24.111], [3.042, 10.096, 19.533], [9.661, 7.765, 25.862], [4.346, 7.318, 21.691], [4.408, 2.466, 23.921], [2.66, 9.131, 24.397], [5.922, 6.113, 22.135], [0.746, 5.8, 20.378], [10.106, 3.516, 22.072], [6.115, 10.046, 22.366], [9.854, 4.222, 20.204], [9.662, 0.07, 25.922], [6.161, 5.318, 25.925], [9.814, 6.238, 22.487], [1.72, 5.684, 17.224], [7.962, 9.95, 21.556], [2.656, 0.068, 25.925], [1.288, 3.446, 19.684], [7.91, 4.997, 24.109], [0.913, 7.719, 23.908], [6.158, 2.511, 25.876], [9.659, 3.882, 24.406], [9.455, 2.484, 19.149], [2.904, 1.65, 18.081], [2.165, 3.26, 14.656], [7.306, 9.858, 19.505], [5.012, 8.493, 20.227], [3.892, 3.287, 14.907], [4.103, 3.555, 19.886], [3.787, 9.53, 17.198], [2.034, 10.18, 20.889], [9.649, 9.14, 22.315], [10.458, 4.669, 15.189], [8.638, 1.036, 17.138], [7.596, 3.209, 15.718], [0.807, 0.856, 20.623], [2.185, 9.864, 16.509], [0.985, 8.766, 20.399], [0.626, 3.194, 15.311], [10.002, 2.082, 14.769], [4.365, 3.636, 16.593], [7.729, 7.915, 20.89], [9.634, 5.026, 18.141], [8.823, 7.734, 18.364], [0.968, 2.982, 22.448], [3.121, 0.806, 21.869], [0.914, 10.408, 17.62], [4.572, 4.442, 13.909], [6.654, 6.262, 19.141], [5.934, 1.01, 17.751], [2.296, 0.457, 15.246], [7.296, 7.851, 18.978], [1.697, 8.424, 15.822], [8.455, 1.774, 15.537], [0.109, 5.508, 16.746]]}, "structure_after_r2SCAN": {"cell_angstrom": [10.5, 10.5, 31.0], "elements": "O Si O O O Si Si Si Si O O Si O O Si O O Si O O O Si O O O O O Si Si Si O O O O O Si O Si O Si O O O Si Si O O O Si Si O O Si O Si O O O O O O Si O O Si O O O O O O Si Hf O O Hf O Hf O Hf O O Hf O Hf O O O O O Hf Hf Hf O O Hf O O O Hf O Hf O Hf O O O O Hf Hf Hf Hf O Hf O O O Hf O O O O O Hf O Hf O O O O Hf O O O O Hf O O O O O Hf O O O O O Tc O O Tc O O O O O Tc O Be O O O O O Be O O O O O O Tc O Tc Tc", "tags": "0001011010000111101011011110001101000101110000011001111010000110010101112222112111222211111122212211222211112211122221122121221111122111212222111111111111111111111111111111111", "positions_angstrom": [[9.705, 2.914, 5.149], [5.353, 4.503, 6.56], [2.316, 9.972, 5.674], [6.139, 3.707, 10.461], [0.91, 6.389, 7.49], [9.218, 6.252, 11.683], [5.264, 10.434, 11.555], [0.956, 6.766, 5.89], [1.623, 7.036, 11.51], [6.154, 0.969, 7.755], [7.594, 1.298, 5.587], [10.492, 2.656, 8.299], [0.578, 3.699, 7.204], [7.661, 8.63, 10.15], [4.944, 2.653, 10.748], [1.526, 7.24, 9.898], [2.205, 10.088, 10.058], [9.18, 1.547, 5.926], [5.286, 10.076, 9.96], [6.654, 5.392, 6.18], [1.089, 3.641, 11.519], [2.291, 9.905, 11.678], [1.204, 1.643, 8.677], [1.006, 0.202, 12.295], [8.125, 7.3, 12.353], [5.612, 1.522, 11.701], [9.136, 4.626, 11.897], [7.882, 5.614, 7.186], [3.874, 9.891, 6.21], [2.011, 6.292, 8.675], [0.173, 6.745, 12.152], [6.415, 6.281, 9.823], [5.508, 2.968, 6.043], [2.593, 5.775, 11.804], [10.183, 0.298, 5.576], [0.75, 9.684, 6.139], [4.953, 0.424, 5.508], [7.746, 7.179, 9.452], [9.308, 1.839, 7.524], [2.411, 4.391, 10.972], [10.158, 0.064, 10.038], [3.674, 3.461, 11.326], [0.666, 5.363, 5.067], [6.073, 1.426, 6.19], [3.725, 6.947, 6.373], [9.153, 5.271, 6.341], [5.13, 4.514, 8.181], [2.247, 4.824, 9.391], [10.01, 3.402, 11.237], [10.303, 4.247, 5.883], [4.221, 5.457, 5.915], [9.876, 3.346, 9.62], [0.991, 0.085, 9.1], [8.922, 9.87, 12.192], [6.315, 4.751, 9.266], [3.804, 10.355, 7.774], [9.572, 1.96, 11.851], [2.442, 7.147, 5.437], [4.506, 8.368, 6.136], [0.769, 9.697, 7.772], [0.193, 8.203, 5.673], [7.762, 8.812, 11.778], [6.338, 9.443, 12.268], [7.91, 7.113, 7.836], [4.909, 0.551, 8.724], [2.197, 8.371, 12.156], [7.689, 4.542, 8.407], [4.387, 1.926, 9.407], [3.37, 6.848, 7.969], [3.763, 10.344, 12.167], [9.062, 6.461, 10.082], [10.024, 0.411, 11.624], [1.429, 7.055, 25.736], [1.421, 3.053, 24.167], [1.429, 5.578, 24.352], [4.927, 1.801, 25.748], [8.125, 0.826, 14.935], [5.888, 1.998, 22.202], [3.179, 5.905, 26.168], [1.345, 7.945, 22.073], [2.871, 4.208, 22.486], [5.602, 1.698, 20.289], [6.677, 4.464, 24.642], [6.679, 0.653, 26.174], [1.426, 1.798, 25.747], [8.425, 10.832, 24.353], [8.45, 5.512, 21.066], [3.114, 6.977, 22.302], [7.946, 1.93, 21.456], [4.712, 6.582, 20.494], [5.442, 10.579, 18.959], [6.33, 5.251, 20.693], [8.428, 7.054, 25.738], [4.924, 8.302, 24.16], [1.427, 10.833, 24.346], [1.338, 2.559, 18.69], [3.176, 3.095, 26.122], [8.422, 3.054, 24.162], [6.315, 3.988, 22.279], [8.44, 6.992, 22.425], [6.68, 8.344, 26.115], [8.426, 1.803, 25.746], [4.928, 10.829, 24.359], [3.177, 4.463, 24.646], [10.244, 7.673, 16.491], [6.758, 9.239, 17.925], [3.168, 9.481, 22.484], [6.988, 3.909, 19.245], [6.677, 9.716, 24.643], [10.176, 9.719, 24.632], [5.047, 3.193, 18.411], [7.998, 2.184, 19.343], [1.051, 3.476, 17.113], [4.928, 7.049, 25.743], [3.171, 8.347, 26.113], [10.17, 3.099, 26.124], [8.423, 8.304, 24.153], [3.029, 5.382, 20.884], [4.803, 2.975, 14.209], [10.178, 5.909, 26.166], [4.926, 5.578, 24.352], [3.499, 10.704, 19.777], [10.178, 8.35, 26.103], [4.864, 8.004, 21.899], [4.924, 3.05, 24.163], [3.176, 9.715, 24.638], [6.408, 6.79, 22.339], [1.249, 6.455, 20.621], [10.603, 4.142, 22.348], [6.612, 10.41, 22.595], [10.331, 4.86, 20.494], [10.178, 0.655, 26.164], [6.678, 5.903, 26.166], [10.317, 6.868, 22.692], [1.988, 6.328, 17.237], [8.445, 10.509, 21.809], [3.173, 0.652, 26.167], [1.731, 4.12, 19.885], [8.427, 5.582, 24.35], [1.43, 8.304, 24.149], [6.674, 3.095, 26.117], [10.175, 4.466, 24.647], [9.857, 3.019, 19.598], [3.358, 2.262, 18.374], [2.309, 3.994, 14.883], [7.919, 10.556, 19.761], [5.628, 9.115, 20.337], [4.031, 4.214, 15.018], [4.564, 4.263, 20.011], [4.136, 10.073, 17.413], [2.597, 10.869, 21.21], [10.135, 9.755, 22.562], [10.527, 5.164, 15.546], [8.997, 1.75, 17.461], [7.704, 3.459, 15.639], [1.423, 1.624, 21.022], [2.584, 10.546, 16.687], [1.483, 9.498, 20.743], [0.838, 3.736, 15.615], [10.304, 2.575, 15.028], [4.651, 4.255, 16.702], [8.237, 8.524, 21.121], [10.023, 5.679, 18.435], [9.255, 8.432, 18.64], [1.469, 3.556, 22.681], [3.821, 1.341, 22.089], [1.346, 11.025, 17.851], [4.452, 5.643, 14.272], [7.132, 6.926, 19.332], [6.338, 1.652, 17.964], [2.832, 1.268, 15.57], [7.706, 8.545, 19.221], [2.029, 9.219, 15.85], [8.762, 2.155, 15.749], [0.336, 6.178, 16.948]]}, "run_times": ["melt and quench of 2 cells with the learned potential PET-MAD, 64 runs (175 atoms): 2,237 to 7,540 s each on 4 vCPUs (AMD EPYC, Intel Xeon).", "r²SCAN relaxation, 126 runs (175 atoms): 213 to 1,659 s each on 16 vCPUs (AMD EPYC, Intel Xeon).", "HSE06 single point, 3 runs (175 atoms): 982 to 1,616 s each on 16 vCPUs (AMD EPYC, Intel Xeon)."]}